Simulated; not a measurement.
{"formula": "Y3AlO6", "space_group": "Cmc2_1", "property": "point defect", "of": {"defect": "interstitial Al"}, "method": {"name": "HSE06 supercell at one k-point, with the atoms held where r²SCAN left them after a search in PBEsol, and corrected for its size", "program": "VASP 6.6.1, with our DFT code for the band gap and the permittivities, and pydefect 0.10.1 for the correction", "known_error": "This sort of defect wasn't checked systematically, but donors' levels deeper than 0.1 eV were 0.3 eV from measured ones on average, and anion vacancies' 0.5 eV."}, "notes": ["Charges from +3 to −1 were calculated, in a supercell of 80 atoms whose images lie 10.3 Å apart. There, at one mean-value k-point, away from Γ, VASP relaxed 22 defect structures with PBEsol, and then, with r²SCAN, the best at each charge that the defect held. A relaxation stops, often at its first step in the second functional, once it is predicted to gain under 4 meV more in the first or 8 meV in the second, and that gain is counted. One that runs out of steps may have up to 50 meV left. The size correction (after Kumagai and Oba) uses a static permittivity of 12.8 to 13.7 by axis.", "Each charge's spin was chosen at a k-point that splits degenerate levels, and in PBEsol unless another came close there, so a higher one may be the true one. Only its likeliest places were calculated, so a lower one may have been missed. Only the nearest neighbours are listed, so longer bonds may be left out.", "The remaining notes are on the crystal's structure and ground state.", "The gap in r²SCAN is typically 20 to 30% too narrow, by our tests."], "caution": "Some of these results are doubtful; see the notes after them.", "structure": {"cell": {"a": 8.818, "b": 11.051, "c": 5.355}, "sites": [["Y", "4a", 0, 0.1032, 0], ["Y", "8b", 0.1927, 0.3941, 0.0447], ["Al", "4a", 0, 0.3056, 0.5813], ["O", "4a", 0, 0.2864, 0.2539], ["O", "4a", 0, 0.4548, 0.7065], ["O", "8b", 0.153, 0.238, 0.7453], ["O", "8b", 0.1605, 0.0157, 0.2738]], "relaxed_in": "r²SCAN", "starting_structure": "a calculated one from the Materials Project"}, "values": {"host_band_gap_eV": 6.08, "stable_charges": [3, 1, 0, -1], "transition_levels": [{"charges": "+3/+1", "above_valence_band_eV": 4.06, "below_conduction_band_eV": 2.02}, {"charges": "+1/0", "above_valence_band_eV": 5.35, "below_conduction_band_eV": 0.73}, {"charges": "0/-1", "above_valence_band_eV": 5.43, "below_conduction_band_eV": 0.65}]}, "ground_state": {"method": "r²SCAN", "program": "our DFT code", "energy_above_hull_meV_per_atom": 15, "magnetic_order": "none"}, "notes_on_the_results": {"notes": ["VASP then ran HSE06 on eight of the defect's structures and on the perfect cell, with the atoms held. Those are the states that were stable in r²SCAN or might become so, and the hybrid hasn't tested any other charge. The valence-band top is the perfect cell's highest level, moved by r²SCAN's step from its k-point to the true top, and the gap of 6.1 eV is HSE06's by our DFT code.", "As the Fermi level rises through the gap, the defect's charge goes from +3 to +1, then 0, then −1. (+3/+1) lies 4.06 eV above the valence-band top and 2.02 eV below the conduction-band bottom. It takes more than one electron at once (negative U), and there the charge +2 lies 0.10 eV higher. (+1/0) lies 5.35 eV above the valence-band top and 0.73 eV below the conduction-band bottom. (0/−1) lies 5.43 eV above the valence-band top and 0.65 eV below the conduction-band bottom.", "Counting from the valence-band top, the study from r²SCAN's energies, in the same gap, has (+3/+1) at 4.07 eV; (+1/0) at 5.25 eV; (0/−1) at 5.40 eV.", "At a charge of +3, it has 4 O at 1.72 to 1.78 Å. At a charge of +1, it has 4 O at 1.80 to 2.14 Å. At a charge of 0, with one unpaired electron and 59% of the atoms' spin on one Y, it has 4 O at 1.86 to 2.00 Å, and one Y atom has moved 0.7 Å away from it. At a charge of −1, it has 4 O at 1.84 to 2.05 Å, and one Y atom has moved 1.0 Å away from it.", "At a charge of −1, besides the usual starting structures, one of the structures began with this Al in the void that the usual ones gave it at a charge of +1, and one in another void that was used for the positive charges. In r²SCAN the best structure at −1 came from such a starting structure. Each new best structure was then relaxed at the charges beside its own too, and that led to the best at +2, +1, 0 and −1. At +3, +2, +1, 0 and −1, r²SCAN relaxed more than one structure, and the first was kept unless another lay over 0.05 eV lower, both with and without the size correction. At +3, +2 and −1 the hybrid was also run on a structure that r²SCAN puts close to its best, and took the lower by its own energies, which needn't be r²SCAN's choice.", "The charge 0 is stable by only 0.04 eV, which is within this method's error, so it may not be stable at all. In the study in r²SCAN, the last electron at a charge of −1 is bound hardly more deeply, if at all, than one that traps itself in the perfect crystal, which gains 0.61 eV with its self-interaction avoided. So it may belong or pass to the host, and that charge may not be stable. HSE06 often makes so wide a gap too narrow, by a few tenths of an eV or, in the widest, by over 2 eV, so levels may lie further from one edge or both than is given, and one just inside the true gap may be missed.", "The remaining notes are on the crystal's structure and ground state.", "Learned potentials relaxed some other structures of this formula and put them higher, and DFT didn't calculate them, so one may still be lower."]}, "run_times": {"this_property": ["Our DFT code, r²SCAN single point (20 atoms, 48 k-points): 19 s on 4 vCPUs (Intel Xeon Platinum 8488C).", "Our DFT code, HSE06 single point with band energies (20 atoms, 36 k-points, bands at 5 k-points): 1.9 min on 16 vCPUs (AMD EPYC).", "Our DFT code, r²SCAN single point with band energies (20 atoms, 90 k-points, bands at 4 k-points): 14 s on 4 vCPUs (AMD EPYC 9R45).", "Our DFT code, r²SCAN DFPT Γ-point phonons, permittivity and Born charges with their ground state (20 atoms, 48 k-points, further k-points of its own for the field's response): 39 s on 16 vCPUs (AMD EPYC).", "pydefect, finite-size charge corrections, 33 runs: 2 to 5 s each on 4 vCPUs, summing to 85 s.", "Its runs, timed or not, include those on the perfect crystal, and the semilocal search for the defect's structures."]}}